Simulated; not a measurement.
{"formula": "MnSeO4·5H2O", "space_group": "P-1", "property": "a calculation that gave no result", "of": {"calculation": "magnetocrystalline anisotropy", "settings": {"functional": "r2SCAN", "self-consistent": false}}, "method": {"name": "magnetocrystalline anisotropy, for the crystal as relaxed in r²SCAN+U+rVV10 (U = 1.7 eV on Mn)", "program": "dft"}, "notes": ["The remaining notes are on the crystal's structure and ground state.", "In our tests on oxides of divalent Mn or Ni, the gap in r²SCAN with a U was mostly too narrow, by up to 1.8 eV.", "r²SCAN+U+rVV10 can choose the wrong magnetic order, or give one to a crystal that really has none."], "caution": "The crystal's structure or ground state is in some doubt; see the notes after the results.", "structure": {"cell": {"a": 6.235, "b": 6.333, "c": 10.614, "alpha": 76.39, "beta": 82.23, "gamma": 70.71}, "sites": [["Mn", "1a", 0, 0, 0], ["Mn", "1g", 0, 0.5, 0.5], ["H", "2i", 0.103, 0.3219, 0.0973], ["H", "2i", 0.1304, 0.1481, 0.7102], ["H", "2i", 0.1656, 0.6207, 0.8774], ["H", "2i", 0.2231, 0.8012, 0.5112], ["H", "2i", 0.2526, 0.6203, 0.6442], ["H", "2i", 0.2621, 0.9362, 0.2977], ["H", "2i", 0.2955, 0.1089, 0.3702], ["H", "2i", 0.3592, 0.1518, 0.6301], ["H", "2i", 0.3599, 0.1739, 0.8678], ["H", "2i", 0.447, 0.901, 0.8911], ["Se", "2i", 0.3573, 0.5244, 0.211], ["O", "2i", 0.0275, 0.7285, 0.9088], ["O", "2i", 0.1491, 0.7033, 0.5752], ["O", "2i", 0.174, 0.7841, 0.1757], ["O", "2i", 0.1947, 0.1879, 0.6229], ["O", "2i", 0.2918, 0.4038, 0.3604], ["O", "2i", 0.3146, 0.0354, 0.8986], ["O", "2i", 0.3402, 0.9462, 0.3685], ["O", "2i", 0.3538, 0.367, 0.1092], ["O", "2i", 0.3866, 0.4498, 0.7933]], "relaxed_in": "r²SCAN+U+rVV10 (U = 1.7 eV on Mn)", "starting_structure": "a measured one from the Crystallography Open Database"}, "ground_state": {"method": "r²SCAN+U+rVV10", "program": "dft", "energy_above_hull_meV_per_atom": 14, "magnetic_order": "ferromagnetic", "kind_of_order_is_decided_in_this_method": false}, "notes_on_the_results": {"notes": ["The anisotropy is not settled, since second variation comes out unstable, and self-consistent runs alone aren't made for an order of so low a symmetry. The finest k-mesh has 32 points, with a smearing of 0.05 eV. An unstable response may be the method's fault, or the calculated collinear order may be no minimum.", "The remaining notes are on the crystal's structure and ground state.", "The magnetic order is undecided, since the lowest states are too close to rank with confidence.", "The gap depends on the order: in r²SCAN+U+rVV10 and on the same k-points, another state, with opposed spins and no net moment, has a gap that is 0.08 eV wider."]}, "run_times": {"this_calculation": ["r²SCAN single point with force-theorem magnetic anisotropy, stopped by an error, 3 runs (42 atoms, 32 k-points, spin-polarised): 56 to 92 s each on 16 vCPUs (AMD EPYC), summing to 3.5 min.", "r²SCAN single point (42 atoms, 32 k-points, spin-polarised): 29 s on 16 vCPUs (AMD EPYC).", "pymatgen, Ewald sums of magnetic dipoles: 1 s on 4 vCPUs (AMD EPYC).", "Together these used 63 vCPU-minutes."]}}